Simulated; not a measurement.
{"formula": "Nb2CAs", "space_group": "P6_3/mmc", "property": "the optical frequencies, with the atoms that move in each", "method": {"name": "lattice dynamics at Γ, starting from the crystal as relaxed in PBE0", "program": "our DFT code", "run_in": "PBE0", "as_run": ["Our DFT code calculated the vibrations at Γ from displacements in PBE0, for the relaxed crystal. No second code here has checked a metal's vibrations in a hybrid."], "in_general": "The harmonic frequencies at the zone centre of the primitive cell are calculated in the ground state's own method and magnetic order, for a metal or an insulator. They leave out the longitudinal shift, anharmonicity and the rest of the zone, so they can't show that a crystal is stable. Against 15 or more crystals' measurements, r²SCAN's and HSE06's highest frequency was typically 2 or 3% off, more if soft. Our DFT code gives the force constants, or VASP the forces on displaced atoms, from which our own scripts take them. The scripts impose the crystal's symmetry and the acoustic sum rule, and find the modes."}, "caution": "Some of these results are doubtful; see the notes after them.", "structure": {"cell": {"a": 3.317, "c": 11.836}, "sites": [["Nb", "4f", "1/3", "2/3", 0.594], ["C", "2a", 0, 0, 0], ["As", "2c", "1/3", "2/3", 0.25]], "relaxed_in": "PBE0", "starting_structure": "a calculated one from the Materials Project"}, "values": {"lowest_optical_vibration_at_Γ_in_cm⁻¹": 118, "highest_vibration_at_Γ_without_the_longitudinal_shift_in_cm⁻¹": 632}, "notes_on_the_results": {"notes": ["Our DFT code calculated the vibrations at Γ from displacements in PBE0, for the relaxed crystal. No second code here has checked a metal's vibrations in a hybrid.", "Optical vibrations at Γ in cm⁻¹, each with the element that has the largest share of its kinetic energy: 118 (×2, 94% Nb), 134 (×2, 59% As), 165 (96% Nb), 182 (×2, 100% Nb), 200 (61% As), 213 (×2, 73% As), 233 (×2, 59% Nb), 262 (71% As), 292 (100% Nb), 294 (61% Nb), 560 (96% C), 569 (96% C), 627 (×2, 94% C), 632 (×2, 94% C).", "Each element's frequency in cm⁻¹, if one of its atoms moved in every primitive cell, all in step, with the other atoms held, as a root mean square over sites and directions: Nb 206, C 593 and As 201. That leaves out the forces between an atom and its own copies, the nearest 3.3 Å away, so an atom that moved alone could be far faster. The root mean square of all the frequencies at Γ, with the three acoustic ones as zero, is 345 cm⁻¹.", "The forces are far from proportional to the displacements, so these frequencies are rough."], "on_the_method": {"caveats": ["The forces are far from proportional to the displacements, so these frequencies are rough."]}}, "run_times": {"this_calculation": ["Our DFT code, PBE0 finite-difference Γ-point phonons with their ground state (8 atoms, 1,125 k-points): 1.7 h on 32 vCPUs (AMD EPYC).", "Our DFT code, r²SCAN single point with band energies (8 atoms, 576 k-points, bands at 184 k-points): 11 s on 4 vCPUs (AMD EPYC).", "Together these used 54 vCPU-hours."]}}